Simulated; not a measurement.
{"formula": "La2Ni3IrGa4", "space_group": "P-4m2", "property": "electric field gradients and quadrupole couplings", "method": {"name": "r²SCAN", "program": "our DFT code", "known_error": "These runs use's own PAW data, which differ from the ground state's."}, "notes": ["The gradients are for atoms at rest. Vzz is the tensor's principal value of largest size. A coupling is the size of eQVzz/h, for the isotope's tabulated quadrupole moment Q (Stone, IAEA, INDC(NDS)-0833, 2021). A site's number counts its element's sites in the structure's order.", "Spin–orbit coupling is left out, which can move the gradients at and beside Ir. In our tests it moved some heavy elements' by next to nothing, and Bi's in Bi₂Se₃ by over half."], "values": {"sites": {"La": {"Vzz_1e21_V_per_m2": 0.87, "asymmetry": 0.46, "isotope": "139La", "quadrupole_coupling_size_MHz": 4.35, "highest_NQR_line_MHz": 0.912}, "Ni1": {"Vzz_1e21_V_per_m2": -0.94, "asymmetry": 0.0, "isotope": "61Ni", "quadrupole_coupling_size_MHz": 3.67, "highest_NQR_line_MHz": 1.83}, "Ni2": {"Vzz_1e21_V_per_m2": -1.67, "asymmetry": 0.14, "isotope": "61Ni", "quadrupole_coupling_size_MHz": 6.53, "highest_NQR_line_MHz": 3.27}, "Ir": {"Vzz_1e21_V_per_m2": 11.4, "asymmetry": 0.0, "Vzz_axis": "along c", "isotope": "191Ir", "quadrupole_coupling_size_MHz": 226, "highest_NQR_line_MHz": 113}, "Ga1": {"Vzz_1e21_V_per_m2": -2.46, "asymmetry": 0.0, "isotope": "69Ga", "quadrupole_coupling_size_MHz": 10.2, "highest_NQR_line_MHz": 5.08}, "Ga2": {"Vzz_1e21_V_per_m2": -2.63, "asymmetry": 0.0, "isotope": "69Ga", "quadrupole_coupling_size_MHz": 10.9, "highest_NQR_line_MHz": 5.44}, "Ga3": {"Vzz_1e21_V_per_m2": 3.98, "asymmetry": 0.6, "isotope": "69Ga", "quadrupole_coupling_size_MHz": 16.4, "highest_NQR_line_MHz": 8.69}}}, "structure": {"cell": {"a": 4.198, "c": 10.012}, "sites": [["La", "2g", 0, 0.5, 0.251], ["Ni", "1a", 0, 0, 0], ["Ni", "2g", 0, 0.5, 0.6261], ["Ir", "1b", 0.5, 0.5, 0], ["Ga", "1c", 0.5, 0.5, 0.5], ["Ga", "1d", 0, 0, 0.5], ["Ga", "2g", 0, 0.5, 0.8696]], "relaxed_in": "r²SCAN", "starting_structure": "a calculated one from the Alexandria database"}, "ground_state": {"method": "r²SCAN", "program": "our DFT code", "energy_above_hull_meV_per_atom": 8, "magnetic_order": "none"}, "notes_on_the_results": {"notes": ["By Löwdin's projections in our DFT code, Ir's d orbitals hold 8.10 electrons, and dxy + dx²−y² − (dxz + dyz)/2 − dz² is −0.12, with z along the axis of Vzz. These counts move charge from anions to cations, so they compare only between sites with like neighbours, and to about 0.03 electron. A positive imbalance makes Vzz more positive, but uneven p orbitals, which aren't counted, often outweigh it.", "The gradient at Ir is less sure than the known error says.", "The gradient at Ni1 and Ni2 is less sure than the known error says. In our repeats of gradients over 0.3 × 10²¹ V/m² that passed our other checks, our DFT code's and VASP's sizes differed by over a quarter at 17 of 48 sites of Ni, against 4% of the sites of most other elements.", "At La, Ni1, Ni2, Ga1, Ga2 and Ga3, a coarser mesh of k-points may change the gradient by up to a quarter, or by 0.04 × 10²¹ V/m² where it is small."]}, "run_times": {"this_property": ["Our DFT code, r²SCAN single point with electric field gradients (10 atoms, 2,250 k-points): 73 s on 4 vCPUs (Intel Xeon).", "Our DFT code, r²SCAN single point with electric field gradients on a coarser k-mesh as a check (10 atoms, 1,024 k-points): 83 s on 4 vCPUs (Intel Xeon).", "Our DFT code, r²SCAN single point (10 atoms, 486 k-points): 36 s on 4 vCPUs (AMD EPYC).", "Together these used 13 vCPU-minutes."]}}